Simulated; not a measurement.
{"title": "A matched pair for the selective deposition of Mo: Mo(CO)₆, with PhNMe₂ as the inhibitor, on Mo(110) and on SiO₂", "precursor": "Mo(CO)₆ [hexacarbonylmolybdenum]", "inhibitor": "PhNMe₂ [N,N-dimethylaniline]", "co-reactant": "H₂ [hydrogen]", "series": ["Selective deposition: Mo(CO)₆ [hexacarbonylmolybdenum], after each inhibitor, on two surfaces. The first is bare Mo(110), and the second is amorphous SiO₂ with 4.1 OH per nm²"], "method": "Plane-wave PAW DFT, on periodic slabs. Learned potentials quenched any glass and proposed the poses and paths, and r²SCAN+rVV10 refined the lowest, so it gives the structures, bond lengths and charges. The other functionals' energies are single points on those structures, with hybrids only where the slab has a gap. A lower pose or path may exist, and only a few sorts of first reaction were searched. On a layer those were up to three sorts at what is left of the surface, and one attack on the inhibitor.", "known_errors": "Such calculations failed our test of whether they predict a measured selectivity. A kinetic rule, which we fixed beforehand, turned their energies into a call of growth on one surface, on the other, or with no selectivity. It was right for 22 of 50 published cases (44%), where always saying “no selectivity” is right for 25. Of the 25 selective cases it got 6 and had 3 backwards, and it called 9 of the other 25 selective. Where all the functionals agreed it was right for 19 of 38. On 24 further cases it got 11, as does that same guess. This tests the slabs, the energies and that rule together, and says nothing of any one energy's accuracy. The simpler comparisons of rates that are given here weren't tested themselves, and neither they nor the methods' agreement should be read as a forecast of whether or where a film grows. Each surface is one small, ideal patch, which is taken to stay as it is. A rate is that of the most reactive site that was found, however scarce, so a face with few such sites can seem as reactive as one with many. Steps, grain boundaries, dirt, later reactions, the precursor's decomposition in the gas and the growth of nuclei are left out, so a ratio of first steps' rates isn't a film's selectivity. This method's transition states missed our check against measurements: r²SCAN+rVV10 put 18 of 19, mostly of small molecules on silicon and metals, lower against the gas than experiments do, and was off by 0.38 eV on average (76% of their mean size, or 3.7 decades in a rate at 250 °C), and rev-vdW-DF2 by 0.30 eV (59%). A second check judged r²SCAN+rVV10's mean errors by pass marks that we fixed beforehand. Its measurements are mostly of small molecules, and its desorptions mostly of weakly bound ones, near 200 K. The 55 free-energy barriers to desorption from metals were 22% off, mostly too high, which passes, but is no better than guessing one value for all (rev-vdW-DF2 was 30% off, mostly too low, and misses). Without Au and Ag r²SCAN+rVV10's error is 32%, which would miss. The 31 on bare oxides and graphite were 18% off, which passes (rev-vdW-DF2 was 29% off, and misses). The 20 prefactors of desorption were 1.5 decades off, mostly too high, which only just passes, but is no better than guessing one value for all. The 16 free-energy barriers to a first reaction on metals were 26% off, mostly too low, which misses (rev-vdW-DF2 was 26% off, mostly too low, and misses). The 14 free-energy barriers to a layer's decomposition on metals were 51% off, mostly too high, which misses, and is no better than guessing one value for all (rev-vdW-DF2 was 50% off, and misses). The worst was four times too high, in a perfect layer that left its fragments no free site, and 3 more layers gave no value. The 10 chances that a precursor reacts at a collision were 4.2 decades off, too high in 8, which misses, and is no better than guessing one value for all (rev-vdW-DF2 was 4.0 decades off, too high in 8, and misses). About half of those references are our estimates from the dose that saturates a face, whereas the calculation is for its best site. The 12 chances that H₂ or CH₄ reacts at a collision with a metal were 1.6 decades off, too high in 12, which passes (rev-vdW-DF2 was 1.0 decades off, too high in 10, and passes). The 43 full layers' densities were 27% off, which misses. On metals the outcome was right for 42 of 43 molecules that react on heating, and 18 of 27 that leave whole, which misses. Another 5 of its slowest cases hadn't ended. No rate was checked for a precursor of Mo, Ru or Hf, on a native oxide, or for any precursor on a layer. The SiO₂ slab isn't in its lowest form. The values here count from the slab as it was prepared, unless they say otherwise.", "definitions": "Energies are electronic ones, in eV, with no zero-point term. A binding energy, a top and a reaction energy count from the surface and the molecule apart, and are negative where they lie lower. A reaction's top is its highest saddle, or what stands in for one, and its products may lie higher still. Its barrier is that top above the whole molecule's bound state, as it's given. No barrier was searched between that state and the gas or a path's start, so the desorption barrier is taken as the binding's size. A reaction's values are those of the site where its path was followed, and its product may lie lower at another. A table of the fastest reaction's rates takes each method's own fastest at each temperature. But on a layer each reaction's way in from the gas was followed too, and gives the top where it's the harder step. A layer's loss counts from the intact layer, with any co-reactant apart. It's that of one of the better-held molecules, so a weaker one may go sooner, and the last ones later. A method that has no value for it is given r²SCAN+rVV10's in the fates. Those and the uptakes are a freshly dosed layer's, before any co-reactant. A star marks what is bound to the surface, and ·H a molecule or ligand that has taken up a hydrogen.", "rates": {"about": "Rates are by transition-state theory, from each named method's energies on r²SCAN+rVV10's structures, with a value for each temperature. The spread is the range of the methods' logarithms. rev-vdW-DF2 and optB88-vdW are close kin, so their agreement shows little. Gases are ideal, with their translation, rigid rotation, symmetry number and spin. Calculated vibrations are r²SCAN+rVV10's harmonic ones, of the whole molecule and of the surface's light atoms that it engages. A small imaginary one counts as real, and any under 50 cm⁻¹ is raised to that. Estimated vibrations come from a rule of ours, which turns a gas's rigid motions into soft vibrations and is fitted to calculated ones, so their prefactors are only typical ones. On 919 calculated states, most of them outside that fit, it misses the free energy's thermal part by 12% on average (about 13-fold in a rate at 280 °C), and by far more with bulky ligands, so it's shifted to match a like calculated state where there is one. For a bulky precursor that is bonded or reacting on an insulator's layer, that shift instead comes from fits of ours to how tightly its structure is held, made on about 4,000 calculated states. With each face left out in turn, they miss those states' thermal part by 5% on average (about threefold in a rate at 250 °C). They're less sure in the most crowded states, and at a top that is no saddle. On a conductor's layer the same fits are used, and are less sure, since they were made on insulators. They're corrected there by half of their mean miss on the clean face, for that precursor or else for others. Every site is taken to cover 0.2 nm², to match the calculated one, to ignore its neighbours and to trap each molecule that strikes it while it's empty. Desorption follows from that by detailed balance. “At once” marks a constant over kT/h, about 10¹³ s⁻¹, where this theory fails and no spread is given. A reaction's rate is how fast an unreacted site is converted for good, if that were its only reaction. A product can fall back until its by-product leaves, or until a further step uses it up, which is assumed to take a second. Only the time that a site spends unreacted is counted, so a rate can exceed that step's. A layer's group that leaves as a molecule counts as lost only once it's in the gas. An H atom that splits off an arriving molecule on a metal is assumed not to return. The rate includes the wait for a molecule, so it can't exceed the collisions, and methods that all reach that limit may still differ on the barrier. Tunnelling, other conformers and a weakly bound molecule's free gliding are left out, so the spread isn't the whole error. These are single steps on an ideal face, and not rates of growth.", "celsius": [150, 250, 350], "pressures_Pa": {"precursor": 10, "inhibitor": 100, "co-reactant": 100}}, "surfaces": {"Mo(110)": {"is": "bare Mo(110)", "work_function_eV": {"r²SCAN+rVV10": 4.74}}, "SiO₂": {"is": "amorphous SiO₂ with 4.1 OH per nm²", "note": "This is one patch of 1.5 nm² of one glass, whose sites differ from each other and from other patches'. It has strained small rings, and hollows about 5 Å deep.", "slab's_band_edges_from_the_vacuum_eV": {"r²SCAN+rVV10": {"highest_filled": -8.15, "lowest_empty": -1.93}, "HSE06-D3(BJ)": {"highest_filled": -9.09, "lowest_empty": -1.75}}}}, "precursor_on_the_clean_surfaces": {"Mo(110)": {"doubts": ["Some of these results are doubtful; see the notes after them."], "whole_molecule": {"shortest_distances_Å": {"its C to the face's Mo": 2.02, "its Mo to the face's Mo": 2.69, "its O to the face's Mo": 2.12}, "its_most_stretched_bond": "Mo–C, by 22%", "bader_charge_of_the_bound_molecule_e": -3.18, "binding_energy_eV": {"r²SCAN+rVV10": -5.35, "rev-vdW-DF2": -4.77, "optB88-vdW": -4.51, "spread": "0.84 eV (16%)"}, "vibrations": "calculated", "desorption": {"log10_prefactor_per_second_at_250_C": 20.0, "log10_rate_constant_per_second": {"r²SCAN+rVV10": [-44.3, -32.0, -23.7], "rev-vdW-DF2": [-37.4, -26.4, -19.0], "optB88-vdW": [-34.3, -23.9, -16.9], "spread": [10.0, 8.1, 6.8]}}}, "fastest_reaction_by_r²SCAN+rVV10_at_250_C": {"equation": "Mo(CO)₆ → Mo(CO)₅* + CO*", "doubts": ["Some of these results are doubtful; see the notes after them."], "sort": "scission of its Mo–CO bond", "lengths_at_its_top_Å": {"Mo–C, parting": 2.7}, "bader_charge_of_the_gas's_atoms_at_its_end_e": -3.06, "barrier_eV": {"r²SCAN+rVV10": 0.04, "rev-vdW-DF2": 0.15, "optB88-vdW": 0.19, "spread": "0.15 eV"}, "top_eV": {"r²SCAN+rVV10": -5.31, "rev-vdW-DF2": -4.62, "optB88-vdW": -4.32, "spread": "0.99 eV (19%)"}, "reaction_energy_eV": {"r²SCAN+rVV10": -5.92, "rev-vdW-DF2": -5.3, "optB88-vdW": -5.03, "spread": "0.89 eV (15%)"}, "vibrations": "calculated", "log10_prefactor_per_second_at_250_C": 12.5, "notes_on_the_results": {"doubts": ["One of its bonds parts where no saddle was located, so its saddle is that of another stage.", "Its reaction energy is that of a lower form of the product, to which no way was calculated."]}}, "log10_rate_of_the_fastest_reaction_per_site_per_second": {"r²SCAN+rVV10": [4.2, 4.1, 4.1], "rev-vdW-DF2": [4.2, 4.1, 4.1], "optB88-vdW": [4.2, 4.1, 4.1], "spread": [0.0, 0.0, 0.0]}, "notes_on_the_results": {"doubts": ["The bound molecule has a bond far longer than in the gas (Mo–C, by 22%), so it's only loosely called whole."]}}, "SiO₂": {"cell": "1.45 nm², 101 atoms before the gas, 1×1 k-points and 540 eV", "whole_molecule": {"shortest_distances_Å": {"its O to the face's H": 1.9}, "bader_charge_of_the_bound_molecule_e": 0.0, "binding_energy_eV": {"r²SCAN+rVV10": -0.76, "rev-vdW-DF2": -0.64, "optB88-vdW": -0.95, "HSE06-D3(BJ)": -0.89, "ωB97M-V": -0.78, "spread": "0.31 eV (41%)"}, "vibrations": "calculated", "desorption": {"log10_prefactor_per_second_at_250_C": 17.6, "log10_rate_constant_per_second": {"r²SCAN+rVV10": [9.9, 11.4, 12.3], "rev-vdW-DF2": [11.3, 12.5, "at once"], "optB88-vdW": [7.5, 9.5, 10.8], "HSE06-D3(BJ)": [8.3, 10.1, 11.3], "ωB97M-V": [9.6, 11.1, 12.2], "spread": [3.8, 3.0, null]}}}, "fastest_reaction_by_r²SCAN+rVV10_at_250_C": {"equation": "Mo(CO)₆ → Mo(CO)₅* + CO", "sort": "loss of its CO to the gas", "lengths_at_its_top_Å": {"Mo–C, parting": 3.02, "Mo–O, forming": 2.88}, "barrier_eV": {"r²SCAN+rVV10": 1.13, "rev-vdW-DF2": 1.16, "optB88-vdW": 1.09, "HSE06-D3(BJ)": 1.14, "ωB97M-V": 0.99, "spread": "0.17 eV (15%)"}, "top_eV": {"r²SCAN+rVV10": 0.37, "rev-vdW-DF2": 0.52, "optB88-vdW": 0.14, "HSE06-D3(BJ)": 0.25, "ωB97M-V": 0.22, "spread": "0.38 eV (103%)"}, "reaction_energy_with_the_by_product_in_the_gas_eV": {"r²SCAN+rVV10": 0.25, "rev-vdW-DF2": 0.41, "optB88-vdW": 0.06, "HSE06-D3(BJ)": 0.16, "ωB97M-V": 0.05, "spread": "0.36 eV (144%)"}, "desorption_barrier_of_the_by_product_eV": {"r²SCAN+rVV10": 0.11, "rev-vdW-DF2": 0.09, "optB88-vdW": 0.14, "HSE06-D3(BJ)": 0.12, "ωB97M-V": 0.11, "spread": "0.05 eV (45%)"}, "vibrations": "calculated", "log10_prefactor_per_second_at_250_C": 13.3}, "log10_rate_of_the_fastest_reaction_per_site_per_second": {"r²SCAN+rVV10": [-5.7, -4.7, -4.0], "rev-vdW-DF2": [-7.4, -6.1, -5.2], "optB88-vdW": [-2.9, -2.5, -2.1], "HSE06-D3(BJ)": [-4.2, -3.0], "ωB97M-V": [-3.8, -3.2, -2.7]}}}, "inhibitor_on_the_clean_surfaces": {"Mo(110)": {"whole_molecule": {"shortest_distances_Å": {"its C to the face's Mo": 2.2, "its N to the face's Mo": 2.35}, "its_most_stretched_bond": "C–C, by 6%", "bader_charge_of_the_bound_molecule_e": -1.02, "binding_energy_eV": {"r²SCAN+rVV10": -3.58, "rev-vdW-DF2": -3.22, "optB88-vdW": -3.03, "spread": "0.55 eV (15%)"}, "vibrations": "calculated", "desorption": {"log10_prefactor_per_second_at_250_C": 20.2, "log10_rate_constant_per_second": {"r²SCAN+rVV10": [-22.7, -14.5, -9.0], "rev-vdW-DF2": [-18.6, -11.1, -6.1], "optB88-vdW": [-16.3, -9.3]}}}, "fastest_reaction_by_r²SCAN+rVV10_at_250_C": {"equation": "PhNMe₂ → C₈H₁₀N* + H*, by C–H scission", "sort": "scission of one of its C–H bonds", "lengths_at_its_top_Å": {"C–H, parting": 1.46}, "bader_charge_of_the_gas's_atoms_at_its_end_e": -1.91, "barrier_eV": {"r²SCAN+rVV10": 0.87, "rev-vdW-DF2": 0.88, "optB88-vdW": 1.0, "spread": "0.13 eV (15%)"}, "top_eV": {"r²SCAN+rVV10": -2.71, "rev-vdW-DF2": -2.34, "optB88-vdW": -2.04, "spread": "0.67 eV (25%)"}, "reaction_energy_eV": {"r²SCAN+rVV10": -4.28, "rev-vdW-DF2": -3.83, "optB88-vdW": -3.53, "spread": "0.75 eV (18%)"}, "vibrations": "calculated", "log10_prefactor_per_second_at_250_C": 13.4}, "log10_rate_of_the_fastest_reaction_per_site_per_second": {"r²SCAN+rVV10": [4.8, 5.3, 5.3], "rev-vdW-DF2": [4.7, 5.3, 5.3], "optB88-vdW": [3.4, 5.0, 5.3], "spread": [1.4, 0.3, 0.0]}}}, "inhibitor_layers": {"Mo(110)": {"form": "a layer of C₈H₁₀N from PhNMe₂, held by C–Mo and N–Mo bonds (PhNMe₂ → C₈H₁₀N* + ½ H₂)", "doubts": ["Some of these results are doubtful; see the notes after them."], "molecules_in_the_cell": 3, "molecules_per_nm2": 2.0, "height_Å": 4.3, "bonds_to_the_face": {"C–Mo": {"for_each_molecule": 12.0, "mean_Å": 2.43}, "N–Mo": {"for_each_molecule": 1.0, "mean_Å": 2.24}}, "share_of_the_face_hidden_from_above": 0.91, "widest_opening_from_above_Å": 1.5, "widest_opening_with_one_missing_Å": 5.2, "energy_of_adding_the_first_eV": {"r²SCAN+rVV10": -3.55, "rev-vdW-DF2": -3.26, "optB88-vdW": -2.99, "spread": "0.56 eV (16%)"}, "loss_by_H₂": {"equation": "C₈H₁₀N* + H₂ → PhNMe₂ + H*", "doubts": ["Some of these results are doubtful; see the notes after them."], "top_eV": {"r²SCAN+rVV10": 0.43, "rev-vdW-DF2": 0.51, "optB88-vdW": 0.59, "spread": "0.16 eV (37%)"}, "note": "In r²SCAN+rVV10 its top is crossed far faster than this, and the rate is set by the escape of what leaves.", "reaction_energy_with_the_by_product_adsorbed_eV": {"r²SCAN+rVV10": -0.57, "rev-vdW-DF2": -0.46, "optB88-vdW": -0.51, "spread": "0.11 eV (19%)"}, "reaction_energy_with_the_by_product_in_the_gas_eV": {"r²SCAN+rVV10": 2.26, "rev-vdW-DF2": 2.03, "optB88-vdW": 1.84, "spread": "0.42 eV (19%)"}, "vibrations": "calculated", "log10_rate_per_molecule_per_second": {"r²SCAN+rVV10": [-26.3, -17.3, -11.3], "rev-vdW-DF2": [-21.3, -13.3, -8.1], "optB88-vdW": [-18.2, -10.8]}, "notes_on_the_results": {"doubts": ["Its path passes through a minimum at -1.44 eV in r²SCAN+rVV10, and its rate includes the wait there, with another state's vibrations standing in for that minimum's.", "The layer is crowded, in that its weakest molecule gains 0.8 eV less than a lone one in r²SCAN+rVV10. Any one molecule's loss can relieve that, so a fast loss may only thin the layer."]}}, "notes_on_the_results": {"doubts": ["The program warned of the cell with 4 molecules (density in vacuum)."]}}, "SiO₂": {"no_layer": "No layer was built, since by r²SCAN+rVV10 the whole molecule leaves within a second even at 100 °C, and no reaction that was found would leave a lasting product within an hour at 1 kPa and up to 400 °C."}}, "precursor_on_a_full_layer": {"Mo(110)": {"cell": "1.54 nm², with 145 atoms in the slab and its layer, 2×2 k-points and a cutoff of 540 eV", "not_searched": ["No attack on the inhibitor was searched, since none of the usual sorts suits it and this precursor."], "whole_molecule": {"shortest_distances_Å": {"its O to an inhibitor's H": 2.4}, "height_of_its_Mo_above_the_undisturbed_layer's_highest_heavy_atom_Å": 2.6, "bader_charge_of_the_bound_molecule_e": -0.12, "binding_energy_eV": {"r²SCAN+rVV10": -0.62, "rev-vdW-DF2": -0.5, "optB88-vdW": -0.71, "spread": "0.21 eV (34%)"}, "vibrations": "estimated", "desorption": {"log10_prefactor_per_second_at_250_C": 16.4, "log10_rate_constant_per_second": {"r²SCAN+rVV10": [10.4, 11.5, 12.3], "rev-vdW-DF2": [11.8, 12.7, "at once"], "optB88-vdW": [9.3, 10.7, 11.6], "spread": [2.5, 2.0, null]}}}, "fastest_reaction_by_r²SCAN+rVV10_at_250_C": {"doubts": ["Some of these results are doubtful; see the notes after them."], "sort": "scission of its Mo–CO bond", "lengths_at_its_top_Å": {"Mo–C, parting": 2.39}, "barrier_eV": {"rev-vdW-DF2": 0.54, "optB88-vdW": 0.69}, "top_eV": {"r²SCAN+rVV10": -0.3, "rev-vdW-DF2": 0.04, "optB88-vdW": -0.02, "spread": "0.34 eV (113%)"}, "vibrations": "estimated", "log10_prefactor_per_second_at_250_C": 9.6, "notes_on_the_results": {"doubts": ["A constrained structure stands in for its transition state, so its rate is rough.", "Its top is a structure with its reacting bonds held near the proposed lengths, since DFT's own scan from there met no smooth crest (a tenth of such scans rose by over 0.2 eV and then fell).", "Other bonds changed too, or an inhibitor was pushed up, and the energies include that."]}}, "log10_rate_of_the_fastest_reaction_per_site_per_second": {"r²SCAN+rVV10": [0.6, -0.1, -0.5], "rev-vdW-DF2": [-3.4, -3.3, -3.2], "optB88-vdW": [-2.6, -2.7, -2.7], "spread": [4.0, 3.2, 2.7]}}}, "precursor_on_a_layer_with_one_molecule_missing": {"Mo(110)": {"cell": "1.54 nm², with 126 atoms in the slab and its layer, 2×2 k-points and a cutoff of 540 eV", "doubts": ["Some of these results are doubtful; see the notes after them."], "not_searched": ["No further reaction was searched, since in the learned potential the precursor reacts freely with the face itself."], "whole_molecule": {"shortest_distances_Å": {"its C to the face's Mo": 2.11}, "height_of_its_Mo_above_the_undisturbed_layer's_highest_heavy_atom_Å": -0.7, "bader_charge_of_the_bound_molecule_e": -3.52, "binding_energy_eV": {"r²SCAN+rVV10": -5.54, "rev-vdW-DF2": -5.01, "optB88-vdW": -4.8, "spread": "0.74 eV (13%)"}, "vibrations": "estimated", "desorption": {"log10_prefactor_per_second_at_250_C": 19.9, "log10_rate_constant_per_second": {"r²SCAN+rVV10": [-45.6, -33.0, -24.6], "rev-vdW-DF2": [-39.2, -27.9, -20.2], "optB88-vdW": [-36.8, -25.9, -18.6], "spread": [8.8, 7.1, 6.0]}}}, "fastest_reaction_by_r²SCAN+rVV10_at_250_C": {"equation": "Mo(CO)₆ → Mo(CO)₅* + CO*", "doubts": ["Some of these results are doubtful; see the notes after them."], "sort": "scission of its Mo–CO bond", "lengths_at_its_top_Å": {"Mo–C, parting": 3.09}, "barrier_eV": {"r²SCAN+rVV10": 0.22, "optB88-vdW": 0.31}, "top_eV": {"r²SCAN+rVV10": -5.32, "rev-vdW-DF2": -4.68, "optB88-vdW": -4.49, "spread": "0.83 eV (16%)"}, "reaction_energy_eV": {"r²SCAN+rVV10": -5.8, "rev-vdW-DF2": -5.17, "optB88-vdW": -4.96, "spread": "0.84 eV (14%)"}, "vibrations": "estimated", "log10_prefactor_per_second_at_250_C": 12.7, "notes_on_the_results": {"doubts": ["By r²SCAN+rVV10 at 250 °C its product mostly falls back, so its rate rests on the assumed further step, and would be higher if that is quicker, as when its parts move apart on the metal or one of them desorbs.", "Its saddle wasn't followed down to the reactants and the products."]}}, "notes_on_the_results": {"doubts": ["It counts as whole here, but has taken so much charge from the surface that it has all but reacted."]}}}, "comparison": {"about": "These are calculated steps on ideal slabs, and no forecast of whether or where a film grows, even where the methods agree. A rule that we built on such steps called 22 of 50 published cases of selective deposition rightly (44%), where always saying “no selectivity” gets 25. What follows comes from the same states as the rates above. The precursor's uptake is how often an empty site gains it for at least a second. Where the bound molecule stays that long, every collision is assumed to count, less any that a calculated saddle before that state turns back. Otherwise it's the collisions times the chance of its likeliest reaction that leaves its central atom there. It has a range where a product can fall back or carry that atom off, or where the whole molecule, if it ignored its neighbours, would fill most sites but leaves within a second, as the further step that uses that state up takes a second or no time. Where r²SCAN+rVV10 has a by-product leave within that second, its calculated exit is the further step, and gives no range. By our own criterion the inhibitor stays where a lone molecule takes the layer's form within 100 s at 100 Pa, and then can't return to the gas within a second. A form that loses an H to a metal, or an acidic one to a bare metallic nitride's N or a metal's adsorbed O (whose hop to the metal is assumed), stays instead unless it's over 0.2 eV uphill in free energy, with that H adsorbed or gone as H₂ at 0.1 Pa, and always where we lack the H's energy. The layer is then taken to be complete, unless heat removes one of its molecules, or takes one over the top of a scission on a metal (other than a β hydrogen's), within a second, which may only thin it, and the precursor then has no rate. Nor has it where a form that wouldn't last crosses such a top, or loses one of two fragments other than H, sooner than it returns to the gas. Otherwise, where no form stays the surface is taken to be clean, though a few molecules may still break there, and where only another form does, whose layer wasn't calculated, the precursor has no rate. A layer is full by our own cut-off on what a further molecule gains, and a missing molecule's site is as it was before the inhibitor came. Further bonds, cross-links and reactions of a molecule's leftover ligands are left out, and only a few sorts of loss were searched. A form that has given off a by-product is assumed not to return, though on a hydroxylated oxide it might, by taking a neighbouring OH's proton.", "the_inhibitor's_fate": {"Mo(110)": {"note": "These leave out its decomposition, which has no calculated rate.", "r²SCAN+rVV10": ["stays unless it decomposes", "stays unless it decomposes", "stays unless it decomposes"], "rev-vdW-DF2": ["stays unless it decomposes", "stays unless it decomposes", "stays unless it decomposes"], "optB88-vdW": ["stays unless it decomposes", "stays unless it decomposes", "stays unless it decomposes"]}, "SiO₂": {"r²SCAN+rVV10": ["doesn't stay", "doesn't stay", "doesn't stay"], "rev-vdW-DF2": ["doesn't stay", "doesn't stay", "doesn't stay"], "optB88-vdW": ["doesn't stay", "doesn't stay", "doesn't stay"], "HSE06-D3(BJ)": ["doesn't stay", "doesn't stay", "doesn't stay"], "ωB97M-V": ["doesn't stay", "doesn't stay", "doesn't stay"]}}, "log10_of_the_precursor's_uptake_on_Mo(110)_over_that_on_SiO₂": {"without the inhibitor": {"r²SCAN+rVV10": [9.9, 8.8, 8.1], "rev-vdW-DF2": [11.6, 10.3, 9.3], "optB88-vdW": [7.1, 6.6, 6.2], "spread": [4.5, 3.7, 3.1]}}, "at_250_C": {"the inhibitor": "By r²SCAN+rVV10, on Mo(110) the inhibitor stays unless it decomposes, and on SiO₂ it doesn't stay. On Mo(110) no rate is given for the layer's loss by heat. The film's own surface is like Mo(110), so in this model further doses of the inhibitor would fare on the film as they do there.", "without the inhibitor": "By r²SCAN+rVV10, on Mo(110) the precursor binds by 5.4 eV and stays, and is assumed to be taken up at every collision, which is an upper limit, as any barrier on its way in is left out. On Mo(110) its bound state already has a bond far longer than in the gas, and so is partly reacted. On SiO₂ the precursor is taken up by reacting (Mo(CO)₆ → Mo(CO)₅* + CO), at about 10^-5 s⁻¹. Its calculated uptake is at least tenfold faster on Mo(110) by all 3 methods."}}, "run_times": {"about": "Measured hours of all the calculations that this pair draws on, most of which other records share. A card is a GPU.", "programs": ["dft", "dft", "PET-MAD-S 1.6.0", "simple-dftd3 1.7"], "r²SCAN+rVV10": {"core_hours": 1093.48}, "rev-vdW-DF2": {"core_hours": 106.01}, "optB88-vdW": {"core_hours": 126.07}, "HSE06-D3(BJ)": {"core_hours": 0.02, "card_hours": 0.03}, "ωB97M-V": {"core_hours": 0.05, "card_hours": 0.07}, "searches, and other runs": {"core_hours": 246.89, "card_hours": 0.12}}}